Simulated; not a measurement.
{"material": "amorphous Ga₀.₇Zr₀.₃O₁.₆₅ on Si", "family": "amorphous insulators on silicon, germanium and other cubic channels", "design": {"channel": "Si", "host": "Ga", "guest": "Zr", "share": 0.3, "nitrogen": 0}, "what": "one periodic stack of amorphous Ga₀.₇Zr₀.₃O₁.₆₅ and Si(001), with two interfaces", "formula": "Ga32Zr14O92Si88", "method": "A stack is periodic, with two abrupt interfaces on Si(001), and has no native oxide, interlayer, hydrogen or fixed charge. The insulator has just enough extra anions to take the electrons of the faces' cut bonds. The insulator was melted and quenched between the faces by the learned potential PET-MAD, with every mass set to 25 u, under restraints that keep the channel whole, its back bonds free of anions, the anions apart and the film unpolarised. Then r²SCAN relaxed it for up to about eight steps at one k-point, with the channel's inner planes held, and lined up the two sides by the potentials at their atoms. The insulator's edges are medians over 6 cells of the glass alone, which PET-MAD quenched and r²SCAN relaxed. They are from PBE0 with 1/ε∞ of exact exchange, in one snapshot of PET-MAD's zero-point and 300 K vibrations. The channel's edges are HSE06's at r²SCAN's lattice, with the valence edge raised as spin–orbit coupling raises r²SCAN's. The code is our DFT code, but for the channel's lattice and spin–orbit shift and the glass's ε∞, which are VASP's.", "check_against_measurements": {"summary": "This method failed its check, against internal photoemission from one group on 12 channels and photoemission from seven groups on silicon. Between channels, a change in the insulator's conduction edge over the channel's valence edge was 0.68 eV off (root mean square), where 0.5 was allowed and predicting no change gives 0.70. A change of insulator was 0.69 eV off for electrons, against 0.64, and 0.87 for holes, against 0.92. Without silica, both were about twice as far off as predicting no change. Against internal photoemission, the conduction edges of insulators other than silica lay 0.5 eV too low on silicon, on average, and 0.5 eV too high on germanium. Barriers for holes were 0.7 eV too high on average, and Al₂O₃'s and HfO₂'s on silicon 0.9 to 2.3 eV too high. Nine of the alloy channels weren't compared, SiGe among them. The channel's gap, which the barrier for electrons subtracts, is unchecked, as are the density, the permittivity and the bonds.", "properties": {}}, "caveats": ["The potential feels no long-range field, and it sets where the ions near the interface end up, and so the interface's dipole. Melting eight pairs again in r²SCAN moved their mean barriers by up to 0.7 eV, and the standard errors leave that out.", "A stack has a gap if r²SCAN gives it over 0.3 eV at its one k-point. The others are averaged in, and the mean is unsound if they are the majority.", "By our own rule, a cell is partly crystallised if its cations' strongest Bragg peak is over half a perfect crystal's. Glassy ones have 0.15 to 0.4 of it, and some lie between.", "The hybrid's gaps of these glasses can miss those of real films by about 2 eV either way. Silica's is 9.9 eV against a measured 8.9 (Afanas'ev and Stesmans, 2000)."], "this_stack": {"electron_barrier_ev": -0.219, "hole_barrier_ev": 4.406, "r2scan_gap_at_one_k_point_ev": 0.11}, "mean_of_all_stacks": {"electron_barrier_ev": 0.064, "hole_barrier_ev": 4.121, "percent_with_a_gap": 60.0}, "partly_crystallised": false, "strongest_bragg_peak_of_the_cations": 0.203, "mean_atom_of_the_channel_faces": {"bonds_to_insulator_anions": 2.0, "bonds_to_insulator_cations": 0.0, "bonds_along_the_face": 0.0, "share_with_under_four_bonds": 0.0}, "largest_force_left_ev_angstrom": 0.062, "quench_ps": 14.1, "structure_from_learned_potential": {"lattice_angstrom": [[10.88, 0.0, 0.0], [0.0, 10.88, 0.0], [0.0, 0.0, 31.736]], "sites_fractional": [["Si", 0.0208, 0.0157, 0.4263], ["Si", 0.2218, 0.2272, 0.4276], ["Si", 0.9736, 0.4695, 0.4329], ["Si", 0.264, 0.7798, 0.4245], ["Si", 0.4674, 0.9878, 0.4305], ["Si", 0.7578, 0.2667, 0.4322], ["Si", 0.5066, 0.5261, 0.4294], ["Si", 0.7114, 0.7359, 0.4335], ["Si", 0.1164, 0.3734, 0.3863], ["Si", 0.3689, 0.1271, 0.385], ["Si", 0.1239, 0.8803, 0.3808], ["Si", 0.3697, 0.6291, 0.385], ["Si", 0.6169, 0.3762, 0.3888], ["Si", 0.8667, 0.1238, 0.3885], ["Si", 0.6153, 0.8788, 0.3881], ["Si", 0.871, 0.6287, 0.3929], ["Si", 0.9945, 0.2461, 0.3434], ["Si", 0.2515, 0.0028, 0.3405], ["Si", 0.9948, 0.7454, 0.3445], ["Si", 0.2457, 0.498, 0.344], ["Si", 0.499, 0.2508, 0.3439], ["Si", 0.7465, 0.9977, 0.3446], ["Si", 0.4986, 0.7512, 0.3427], ["Si", 0.7492, 0.5014, 0.3458], ["Si", 0.125, 0.125, 0.3], ["Si", 0.375, 0.375, 0.3], ["Si", 0.125, 0.625, 0.3], ["Si", 0.375, 0.875, 0.3], ["Si", 0.625, 0.125, 0.3], ["Si", 0.875, 0.375, 0.3], ["Si", 0.625, 0.625, 0.3], ["Si", 0.875, 0.875, 0.3], ["Si", 0.0, 0.0, 0.2571], ["Si", 0.25, 0.25, 0.2571], ["Si", 0.0, 0.5, 0.2571], ["Si", 0.25, 0.75, 0.2571], ["Si", 0.5, 0.0, 0.2571], ["Si", 0.75, 0.25, 0.2571], ["Si", 0.5, 0.5, 0.2571], ["Si", 0.75, 0.75, 0.2571], ["Si", 0.125, 0.375, 0.2143], ["Si", 0.375, 0.125, 0.2143], ["Si", 0.125, 0.875, 0.2143], ["Si", 0.375, 0.625, 0.2143], ["Si", 0.625, 0.375, 0.2143], ["Si", 0.875, 0.125, 0.2143], ["Si", 0.625, 0.875, 0.2143], ["Si", 0.875, 0.625, 0.2143], ["Si", 0.0, 0.25, 0.1714], ["Si", 0.25, 0.0, 0.1714], ["Si", 0.0, 0.75, 0.1714], ["Si", 0.25, 0.5, 0.1714], ["Si", 0.5, 0.25, 0.1714], ["Si", 0.75, 0.0, 0.1714], ["Si", 0.5, 0.75, 0.1714], ["Si", 0.75, 0.5, 0.1714], ["Si", 0.125, 0.125, 0.1286], ["Si", 0.375, 0.375, 0.1286], ["Si", 0.125, 0.625, 0.1286], ["Si", 0.375, 0.875, 0.1286], ["Si", 0.625, 0.125, 0.1286], ["Si", 0.875, 0.375, 0.1286], ["Si", 0.625, 0.625, 0.1286], ["Si", 0.875, 0.875, 0.1286], ["Si", 0.0035, 0.9969, 0.0836], ["Si", 0.2533, 0.2485, 0.0846], ["Si", 0.0029, 0.4914, 0.085], ["Si", 0.2522, 0.7535, 0.0871], ["Si", 0.5041, 0.9964, 0.0846], ["Si", 0.7558, 0.2477, 0.0838], ["Si", 0.5024, 0.4958, 0.0861], ["Si", 0.7556, 0.7479, 0.0845], ["Si", 0.1292, 0.37, 0.0401], ["Si", 0.3784, 0.1215, 0.0417], ["Si", 0.1397, 0.8772, 0.0407], ["Si", 0.3813, 0.6311, 0.0471], ["Si", 0.6272, 0.3732, 0.0415], ["Si", 0.8847, 0.1249, 0.0391], ["Si", 0.6365, 0.878, 0.0409], ["Si", 0.8786, 0.6143, 0.0421], ["Si", 0.0336, 0.2207, 0.9937], ["Si", 0.2506, 0.017, 0.9927], ["Si", 0.0315, 0.7222, 0.0056], ["Si", 0.2415, 0.5258, 0.0053], ["Si", 0.5216, 0.2277, 0.0001], ["Si", 0.7385, 0.0244, 0.9955], ["Si", 0.5249, 0.731, 0.0029], ["Si", 0.7276, 0.5165, 0.9973], ["Zr", 0.712, 0.4195, 0.8908], ["Ga", 0.2366, 0.847, 0.6875], ["O", 0.3518, 0.9415, 0.5908], ["O", 0.7265, 0.7996, 0.4793], ["O", 0.0201, 0.4997, 0.5709], ["O", 0.4067, 0.4651, 0.5992], ["Ga", 0.3572, 0.3838, 0.5031], ["Ga", 0.3476, 0.0509, 0.7374], ["O", 0.5363, 0.6489, 0.6374], ["O", 0.6276, 0.626, 0.9925], ["O", 0.0339, 0.9277, 0.7946], ["O", 0.8788, 0.3816, 0.8745], ["O", 0.5894, 0.9671, 0.6273], ["O", 0.6174, 0.6213, 0.4412], ["Ga", 0.482, 0.2702, 0.8149], ["O", 0.2474, 0.7717, 0.7439], ["Ga", 0.5807, 0.1636, 0.5069], ["Zr", 0.9828, 0.7872, 0.9041], ["O", 0.0372, 0.5664, 0.7197], ["O", 0.1358, 0.6232, 0.7985], ["O", 0.0962, 0.4026, 0.8327], ["Ga", 0.7982, 0.7255, 0.8276], ["Ga", 0.9638, 0.0929, 0.5527], ["O", 0.7314, 0.0523, 0.8206], ["O", 0.4345, 0.7993, 0.8717], ["O", 0.0877, 0.9137, 0.7126], ["O", 0.9305, 0.1007, 0.875], ["O", 0.8448, 0.1578, 0.5899], ["O", 0.9346, 0.7241, 0.5279], ["O", 0.5047, 0.0513, 0.4743], ["O", 0.4712, 0.2662, 0.9517], ["O", 0.5584, 0.0063, 0.9012], ["O", 0.1273, 0.1632, 0.8392], ["O", 0.7503, 0.4654, 0.9497], ["Ga", 0.0575, 0.0106, 0.846], ["O", 0.6601, 0.5508, 0.751], ["Ga", 0.062, 0.3869, 0.523], ["O", 0.4867, 0.2984, 0.5297], ["O", 0.6781, 0.4011, 0.6023], ["O", 0.1396, 0.1164, 0.9836], ["Ga", 0.6022, 0.1737, 0.7058], ["O", 0.0307, 0.4913, 0.4794], ["Ga", 0.1999, 0.8813, 0.5893], ["O", 0.6271, 0.1258, 0.9872], ["Zr", 0.0248, 0.2778, 0.8869], ["O", 0.4488, 0.2111, 0.615], ["O", 0.1827, 0.7319, 0.5582], ["O", 0.1282, 0.8524, 0.6402], ["Ga", 0.9171, 0.6303, 0.5757], ["O", 0.9907, 0.9394, 0.4697], ["O", 0.4261, 0.2472, 0.8686], ["O", 0.1301, 0.3623, 0.7532], ["O", 0.5212, 0.4947, 0.8888], ["O", 0.1842, 0.7408, 0.466], ["Ga", 0.6111, 0.5313, 0.8057], ["O", 0.1208, 0.121, 0.4397], ["O", 0.7059, 0.8046, 0.7861], ["Ga", 0.8005, 0.2898, 0.6234], ["Ga", 0.3967, 0.6917, 0.7565], ["Ga", 0.4399, 0.637, 0.8669], ["O", 0.6035, 0.0942, 0.5598], ["O", 0.966, 0.7845, 0.9653], ["Ga", 0.1894, 0.566, 0.5731], ["O", 0.5176, 0.4048, 0.6749], ["O", 0.7111, 0.2191, 0.4777], ["Zr", 0.0773, 0.8211, 0.5074], ["Ga", 0.8162, 0.055, 0.6923], ["O", 0.8749, 0.3552, 0.7867], ["Ga", 0.052, 0.0402, 0.7487], ["Ga", 0.4719, 0.0508, 0.5939], ["Zr", 0.5985, 0.9628, 0.7817], ["O", 0.8688, 0.967, 0.6478], ["O", 0.8298, 0.841, 0.87], ["O", 0.3208, 0.9831, 0.9493], ["Ga", 0.7335, 0.0242, 0.5988], ["O", 0.0204, 0.23, 0.5287], ["Zr", 0.0587, 0.7594, 0.7596], ["O", 0.91, 0.7782, 0.7149], ["Ga", 0.1462, 0.5591, 0.8529], ["Zr", 0.7598, 0.035, 0.887], ["Zr", 0.7343, 0.7148, 0.7259], ["Zr", 0.0213, 0.5193, 0.6592], ["Ga", 0.6542, 0.4443, 0.7057], ["O", 0.4375, 0.4961, 0.4729], ["O", 0.9274, 0.3706, 0.6479], ["O", 0.2944, 0.5509, 0.8775], ["O", 0.6953, 0.2965, 0.7304], ["Zr", 0.3545, 0.3973, 0.9126], ["O", 0.4633, 0.6184, 0.8065], ["O", 0.3656, 0.9578, 0.6891], ["O", 0.8214, 0.9433, 0.5571], ["O", 0.9789, 0.2634, 0.949], ["Zr", 0.0033, 0.4813, 0.7796], ["O", 0.4208, 0.9691, 0.7808], ["O", 0.0234, 0.6274, 0.8831], ["Ga", 0.2862, 0.4099, 0.7367], ["O", 0.3453, 0.3264, 0.786], ["O", 0.6878, 0.2205, 0.8942], ["Zr", 0.3749, 0.5492, 0.6544], ["O", 0.6299, 0.3635, 0.8189], ["O", 0.8637, 0.3697, 0.4408], ["O", 0.1073, 0.8979, 0.8832], ["O", 0.0853, 0.9647, 0.5533], ["O", 0.6663, 0.0203, 0.7233], ["O", 0.1914, 0.3301, 0.9067], ["O", 0.9489, 0.6751, 0.6322], ["O", 0.528, 0.7774, 0.7303], ["Zr", 0.7558, 0.2228, 0.7864], ["O", 0.3447, 0.7337, 0.6624], ["O", 0.1999, 0.1216, 0.7555], ["Ga", 0.6798, 0.5748, 0.6217], ["O", 0.4358, 0.1815, 0.7098], ["O", 0.3669, 0.879, 0.4417], ["Ga", 0.5177, 0.3481, 0.5845], ["O", 0.7199, 0.1729, 0.6605], ["O", 0.9043, 0.6569, 0.7871], ["O", 0.8999, 0.1121, 0.7395], ["O", 0.7867, 0.9906, 0.9482], ["O", 0.2705, 0.3738, 0.6792], ["O", 0.7163, 0.5883, 0.8473], ["Ga", 0.7777, 0.799, 0.5322], ["Ga", 0.3978, 0.2786, 0.664], ["Ga", 0.9666, 0.8343, 0.6614], ["O", 0.1354, 0.6229, 0.9884], ["O", 0.3686, 0.5506, 0.7249], ["O", 0.1893, 0.5548, 0.6315], ["O", 0.6959, 0.7952, 0.6739], ["O", 0.749, 0.6602, 0.575], ["O", 0.3259, 0.4744, 0.9676], ["Ga", 0.5275, 0.1691, 0.907], ["O", 0.2271, 0.44, 0.5366], ["O", 0.2724, 0.2763, 0.4719], ["Zr", 0.5161, 0.8263, 0.6654], ["Ga", 0.4357, 0.8899, 0.9195], ["Ga", 0.187, 0.2602, 0.7977], ["O", 0.5674, 0.1611, 0.7817], ["O", 0.4704, 0.7774, 0.9595], ["O", 0.754, 0.5499, 0.6754]]}, "structure_after_r2scan": {"lattice_angstrom": [[10.88, 0.0, 0.0], [0.0, 10.88, 0.0], [0.0, 0.0, 31.736]], "sites_fractional": [["Si", 0.0246, 0.0126, 0.4264], ["Si", 0.2241, 0.2248, 0.4267], ["Si", 0.9773, 0.4645, 0.4324], ["Si", 0.2686, 0.7774, 0.4235], ["Si", 0.4706, 0.985, 0.4298], ["Si", 0.7616, 0.2637, 0.4311], ["Si", 0.5127, 0.5233, 0.4286], ["Si", 0.7167, 0.7325, 0.4324], ["Si", 0.1192, 0.3717, 0.386], ["Si", 0.3723, 0.1256, 0.3852], ["Si", 0.126, 0.8776, 0.3811], ["Si", 0.373, 0.626, 0.3852], ["Si", 0.6206, 0.3737, 0.3883], ["Si", 0.8698, 0.1201, 0.3888], ["Si", 0.619, 0.8771, 0.3883], ["Si", 0.8754, 0.6263, 0.3933], ["Si", 0.9954, 0.2451, 0.3433], ["Si", 0.252, 0.0028, 0.3406], ["Si", 0.9956, 0.7452, 0.3442], ["Si", 0.247, 0.4981, 0.3436], ["Si", 0.4999, 0.2506, 0.3435], ["Si", 0.7475, 0.9975, 0.3443], ["Si", 0.4994, 0.7512, 0.3428], ["Si", 0.7509, 0.5012, 0.3456], ["Si", 0.125, 0.125, 0.3], ["Si", 0.375, 0.375, 0.3], ["Si", 0.125, 0.625, 0.3], ["Si", 0.375, 0.875, 0.3], ["Si", 0.625, 0.125, 0.3], ["Si", 0.875, 0.375, 0.3], ["Si", 0.625, 0.625, 0.3], ["Si", 0.875, 0.875, 0.3], ["Si", 0.0, 0.0, 0.2571], ["Si", 0.25, 0.25, 0.2571], ["Si", 0.0, 0.5, 0.2571], ["Si", 0.25, 0.75, 0.2571], ["Si", 0.5, 0.0, 0.2571], ["Si", 0.75, 0.25, 0.2571], ["Si", 0.5, 0.5, 0.2571], ["Si", 0.75, 0.75, 0.2571], ["Si", 0.125, 0.375, 0.2143], ["Si", 0.375, 0.125, 0.2143], ["Si", 0.125, 0.875, 0.2143], ["Si", 0.375, 0.625, 0.2143], ["Si", 0.625, 0.375, 0.2143], ["Si", 0.875, 0.125, 0.2143], ["Si", 0.625, 0.875, 0.2143], ["Si", 0.875, 0.625, 0.2143], ["Si", 0.0, 0.25, 0.1714], ["Si", 0.25, 0.0, 0.1714], ["Si", 0.0, 0.75, 0.1714], ["Si", 0.25, 0.5, 0.1714], ["Si", 0.5, 0.25, 0.1714], ["Si", 0.75, 0.0, 0.1714], ["Si", 0.5, 0.75, 0.1714], ["Si", 0.75, 0.5, 0.1714], ["Si", 0.125, 0.125, 0.1286], ["Si", 0.375, 0.375, 0.1286], ["Si", 0.125, 0.625, 0.1286], ["Si", 0.375, 0.875, 0.1286], ["Si", 0.625, 0.125, 0.1286], ["Si", 0.875, 0.375, 0.1286], ["Si", 0.625, 0.625, 0.1286], ["Si", 0.875, 0.875, 0.1286], ["Si", 0.0019, 0.9996, 0.0834], ["Si", 0.2493, 0.2514, 0.0851], ["Si", 0.9993, 0.4938, 0.0852], ["Si", 0.2522, 0.7549, 0.0867], ["Si", 0.5012, 0.998, 0.0848], ["Si", 0.7539, 0.2497, 0.0838], ["Si", 0.5011, 0.4972, 0.086], ["Si", 0.7529, 0.7494, 0.0846], ["Si", 0.1233, 0.3715, 0.0403], ["Si", 0.3735, 0.1245, 0.0427], ["Si", 0.1387, 0.8813, 0.0407], ["Si", 0.379, 0.63, 0.0463], ["Si", 0.6265, 0.3761, 0.0409], ["Si", 0.881, 0.1281, 0.0384], ["Si", 0.6308, 0.8775, 0.0408], ["Si", 0.8758, 0.6176, 0.0419], ["Si", 0.0268, 0.2275, 0.9927], ["Si", 0.2444, 0.026, 0.9932], ["Si", 0.0297, 0.7266, 0.007], ["Si", 0.2333, 0.5275, 0.0062], ["Si", 0.5174, 0.2289, 0.0018], ["Si", 0.7319, 0.0257, 0.9974], ["Si", 0.5214, 0.73, 0.0024], ["Si", 0.7261, 0.5203, 0.9969], ["Zr", 0.6907, 0.4274, 0.8919], ["Ga", 0.2431, 0.8378, 0.6863], ["O", 0.3692, 0.9292, 0.5954], ["O", 0.7354, 0.7981, 0.4784], ["O", 0.0326, 0.4962, 0.5702], ["O", 0.4125, 0.4588, 0.5995], ["Ga", 0.3647, 0.3768, 0.5016], ["Ga", 0.3708, 0.037, 0.7359], ["O", 0.5407, 0.6446, 0.6339], ["O", 0.6255, 0.6283, 0.9886], ["O", 0.0369, 0.9262, 0.7935], ["O", 0.8322, 0.3433, 0.86], ["O", 0.6021, 0.9689, 0.6278], ["O", 0.6212, 0.6202, 0.4416], ["Ga", 0.4753, 0.2718, 0.8195], ["O", 0.254, 0.7708, 0.7438], ["Ga", 0.5865, 0.1571, 0.5059], ["Zr", 0.9721, 0.8103, 0.9068], ["O", 0.0493, 0.5701, 0.7207], ["O", 0.1416, 0.627, 0.7999], ["O", 0.0536, 0.4281, 0.8407], ["Ga", 0.8028, 0.7285, 0.8291], ["Ga", 0.974, 0.0842, 0.5535], ["O", 0.7611, 0.0704, 0.8229], ["O", 0.4063, 0.8004, 0.8736], ["O", 0.0935, 0.8976, 0.7111], ["O", 0.934, 0.0997, 0.8813], ["O", 0.8524, 0.1529, 0.5912], ["O", 0.9465, 0.7205, 0.5285], ["O", 0.5049, 0.0469, 0.4745], ["O", 0.4603, 0.268, 0.9537], ["O", 0.5523, 0.0025, 0.9005], ["O", 0.1029, 0.1724, 0.8323], ["O", 0.7516, 0.4683, 0.9481], ["Ga", 0.0472, 0.0147, 0.8446], ["O", 0.6653, 0.5558, 0.7541], ["Ga", 0.074, 0.3799, 0.5221], ["O", 0.4919, 0.2907, 0.5298], ["O", 0.6836, 0.397, 0.6025], ["O", 0.1328, 0.1233, 0.981], ["Ga", 0.6253, 0.1764, 0.7114], ["O", 0.0372, 0.4837, 0.4791], ["Ga", 0.2137, 0.8743, 0.5894], ["O", 0.6193, 0.1252, 0.9853], ["Zr", 0.0123, 0.2815, 0.8855], ["O", 0.4581, 0.208, 0.6162], ["O", 0.1962, 0.7263, 0.5584], ["O", 0.1343, 0.8477, 0.6391], ["Ga", 0.9278, 0.6242, 0.5758], ["O", 0.9985, 0.9383, 0.4713], ["O", 0.4153, 0.2446, 0.8718], ["O", 0.1374, 0.363, 0.7575], ["O", 0.5096, 0.5001, 0.8913], ["O", 0.1914, 0.7364, 0.4659], ["Ga", 0.6061, 0.5487, 0.8072], ["O", 0.1232, 0.1191, 0.4394], ["O", 0.7079, 0.8057, 0.7871], ["Ga", 0.8079, 0.2881, 0.6235], ["Ga", 0.4016, 0.6942, 0.756], ["Ga", 0.4214, 0.6398, 0.8686], ["O", 0.6119, 0.087, 0.5588], ["O", 0.9634, 0.7935, 0.9673], ["Ga", 0.2014, 0.5596, 0.5728], ["O", 0.5266, 0.4035, 0.6762], ["O", 0.7151, 0.2141, 0.4766], ["Zr", 0.089, 0.8186, 0.5071], ["Ga", 0.8346, 0.0581, 0.6908], ["O", 0.884, 0.3499, 0.7769], ["Ga", 0.0656, 0.0282, 0.746], ["Ga", 0.4829, 0.0486, 0.5946], ["Zr", 0.6278, 0.9772, 0.7856], ["O", 0.874, 0.961, 0.6464], ["O", 0.819, 0.852, 0.8702], ["O", 0.3196, 0.9949, 0.9497], ["Ga", 0.7448, 0.0167, 0.598], ["O", 0.0323, 0.2243, 0.5324], ["Zr", 0.0631, 0.753, 0.7596], ["O", 0.9097, 0.7741, 0.7151], ["Ga", 0.1291, 0.5761, 0.8556], ["Zr", 0.7544, 0.0444, 0.8907], ["Zr", 0.7316, 0.7162, 0.7239], ["Zr", 0.0333, 0.5173, 0.6602], ["Ga", 0.658, 0.4433, 0.7102], ["O", 0.4471, 0.489, 0.4725], ["O", 0.931, 0.3778, 0.6463], ["O", 0.2802, 0.5464, 0.877], ["O", 0.6829, 0.3048, 0.7413], ["Zr", 0.3405, 0.3936, 0.913], ["O", 0.4578, 0.6282, 0.8084], ["O", 0.3722, 0.949, 0.6871], ["O", 0.8346, 0.9407, 0.5557], ["O", 0.9714, 0.2774, 0.9477], ["Zr", 0.0023, 0.48, 0.7809], ["O", 0.4514, 0.9584, 0.7774], ["O", 0.0061, 0.6513, 0.8837], ["Ga", 0.2902, 0.4116, 0.7385], ["O", 0.3469, 0.3167, 0.7861], ["O", 0.6685, 0.2212, 0.8959], ["Zr", 0.3846, 0.5422, 0.6548], ["O", 0.609, 0.3832, 0.8237], ["O", 0.8658, 0.3674, 0.4414], ["O", 0.1037, 0.9074, 0.8826], ["O", 0.1011, 0.9611, 0.5541], ["O", 0.6912, 0.0244, 0.7274], ["O", 0.1824, 0.3181, 0.9028], ["O", 0.959, 0.6695, 0.6329], ["O", 0.5319, 0.7595, 0.7244], ["Zr", 0.7529, 0.2589, 0.8055], ["O", 0.348, 0.7245, 0.6608], ["O", 0.2191, 0.1024, 0.7536], ["Ga", 0.6872, 0.5709, 0.6221], ["O", 0.4582, 0.1691, 0.7106], ["O", 0.3693, 0.8773, 0.4413], ["Ga", 0.5235, 0.3433, 0.584], ["O", 0.7348, 0.1831, 0.6652], ["O", 0.9088, 0.6568, 0.7897], ["O", 0.9385, 0.1176, 0.7293], ["O", 0.784, 0.9904, 0.9497], ["O", 0.2829, 0.3635, 0.6821], ["O", 0.7142, 0.5943, 0.8498], ["Ga", 0.7915, 0.7948, 0.5304], ["Ga", 0.4144, 0.2719, 0.667], ["Ga", 0.9727, 0.8301, 0.6619], ["O", 0.1306, 0.6266, 0.9881], ["O", 0.3751, 0.5483, 0.7261], ["O", 0.1992, 0.5446, 0.6317], ["O", 0.6994, 0.793, 0.6707], ["O", 0.7606, 0.6551, 0.5759], ["O", 0.3083, 0.4716, 0.9664], ["Ga", 0.5127, 0.1624, 0.9113], ["O", 0.2374, 0.4348, 0.5359], ["O", 0.2712, 0.2732, 0.472], ["Zr", 0.5194, 0.8206, 0.6612], ["Ga", 0.4257, 0.8912, 0.9208], ["Ga", 0.1953, 0.2354, 0.7908], ["O", 0.5755, 0.1626, 0.7942], ["O", 0.4618, 0.7758, 0.9592], ["O", 0.75, 0.5518, 0.6779]]}, "definitions": "The barrier for holes is the channel's valence edge less the insulator's, and that for electrons is the insulator's conduction edge less the channel's. By our own rule, the glass's valence edge passes over one filled level for every 20 anions, which in oxides usually puts it 0.2 to 0.7 eV under the highest, and with nitrogen can put it further. Its conduction edge passes over up to as many empty levels that are spread over fewer than ten atoms.", "run_times": ["r²SCAN and HSE06 on the channel's crystal in our DFT code (8 atoms): 26 s on 16 vCPUs (Intel Xeon).", "melt, quench and vibrations of the glass with PET-MAD, 6 runs (114 atoms): 2,698 to 2,878 s each on 4 vCPUs (AMD EPYC).", "r²SCAN relaxation of the glass in our DFT code, 6 runs (114 atoms): 90 to 799 s each on 16 vCPUs (AMD EPYC, Intel Xeon).", "levels of the glass in our DFT code, once with HSE06 and twice with dielectric-dependent PBE0, 6 runs (114 atoms): 331 to 737 s each on 16 vCPUs (AMD EPYC, Intel Xeon).", "melt and quench of the insulator on the channel with PET-MAD, 10 runs (226 atoms): 751 to 1,454 s each on 16 vCPUs (AMD EPYC, Intel Xeon).", "r²SCAN relaxation of the stack in our DFT code, 10 runs (226 atoms): 210 to 406 s each on 16 vCPUs (AMD EPYC, Intel Xeon)."]}